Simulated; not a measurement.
{"formula": "BaRhSn", "space_group": "C2/m", "property": "Mössbauer parameters", "of": {"nucleus": "119Sn"}, "method": {"name": "r²SCAN", "program": "dft", "known_error": "In our tests its isomer shifts missed 27 measured ones by 0.12 mm/s on average, and its splittings were typically a quarter off, and too large for tin(II)."}, "notes": ["The parameters are for atoms at rest. Velocities are for the γ ray of 23.87 keV. The splitting has the sign of eQVzz, for the excited level's tabulated quadrupole moment Q of −132 mb (Stone, IAEA, INDC(NDS)-0833, 2021).", "The isomer shift is against CaSnO₃ or SnO₂, from the density at the nucleus by a straight line that is fitted to the measured shifts of 27 sites. How well it ranks similar crystals hasn't been tested.", "Spin–orbit coupling is left out, which can move the gradients at and beside Sn. In our tests it moved some heavy elements' by next to nothing, and Bi's in Bi₂Se₃ by over half.", "Where the asymmetry is near 1, the signs and Vzz's axis say little."], "structure": {"cell": {"a": 12.387, "b": 4.744, "c": 5.923, "beta": 100.33}, "sites": [["Ba", "4i", 0.1212, 0, 0.3295], ["Rh", "4i", 0.1989, 0, 0.8843], ["Sn", "4i", 0.3951, 0, 0.1531]], "relaxed_in": "r²SCAN", "starting_structure": "a calculated one from the Open Quantum Materials Database"}, "values": {"sites": {"Sn": {"isomer_shift_mm_per_s": 1.92, "quadrupole_splitting_mm_per_s": -1.78, "Vzz_1e21_V_per_m2": 19.0, "asymmetry": 0.91, "Vzz_axis": "at 80° to its shortest bond (to Rh)"}}}, "ground_state": {"method": "r²SCAN", "program": "dft", "energy_above_hull_meV_per_atom": 0, "magnetic_order": "none"}, "notes_on_the_results": {"notes": ["By Löwdin's projections, Sn's valence shell holds 1.39 s and 2.77 p electrons, of which the p orbital along the axis of Vzz holds 0.85 electrons, and the two across it 0.96 each on average. These counts move charge from anions to cations, so they compare only between sites with like neighbours, and to about 0.03 electron. In our tests an imbalance of under 0.2 electron followed the gradient poorly. In a few test crystals an s electron was worth about +3.6 mm/s of shift, and a p electron −0.4."]}, "run_times": {"this_property": ["r²SCAN single point with electric field gradients, 2 runs (6 atoms): 16 s (1,200 k-points) and 28 s (2,592 k-points) on 16 vCPUs (AMD EPYC).", "r²SCAN single point (6 atoms, 576 k-points): 44 s on 4 vCPUs (AMD EPYC).", "Together these used 15 vCPU-minutes."]}}